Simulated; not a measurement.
{"molecule": "SbCl2(NEt2)", "what": "The cross section and rate for the ionisation of dichloro(diethylamido)antimony by electrons, with its polarisability, in the gas", "formula": "C4H10Cl2NSb", "ligands": {"NEt2": "diethylamido"}, "about": "Each species is calculated as one molecule in vacuum, in its lowest form found. Molecules are chosen to fill series, and some have never been made.", "series": ["The ions of MCl2(NEt2), in the gas", "The ions of Sb(NEt2)X2, in the gas", "The ions of SbCl2X, in the gas"], "method": {"structure": "The lowest form found of the neutral, a singlet, from starts that the learned potential OrbMol-v2 proposed. It was relaxed in ωB97X-D3(BJ), in PySCF.", "cross_section": "The binary-encounter-Bethe (BEB) model of Kim and Rudd (Phys. Rev. A 50, 3954), a formula with no fitted constant, on the binding and kinetic energies of Hartree–Fock orbitals from PySCF 2.15.1. Those are in def2-TZVP. The level with the largest share (98%) of the orbital that ωB97X-D3(BJ)'s ion lacks is moved to ωB97M-V's vertical ionisation energy, as is any that lies above that, and the others keep Hartree–Fock's energies, which are often too deep. The rates depend strongly on those levels, so they're rougher than the peak. It's the total over all the ions that a collision gives, but leaves out excitation followed by autoionisation. Orbitals of like energies are listed together. Atoms beyond Ne have that basis uncontracted, and SBKJC core potentials, after Huo and Kim (Chem. Phys. Lett. 319, 576). Ionisation from those cores is left out.", "on_G₀W₀'s_levels": "The same sum, on ωB97X-D3(BJ)'s orbitals in that basis, with their binding energies from PySCF's G₀W₀ (density-fitted, by analytic continuation), and with no level moved. Each estimates a band of the photoelectron spectrum, without spin–orbit coupling, though beyond about 20 eV a real band often breaks up into satellites. Levels that DFT puts deeper than 40 eV only keep DFT's energies, and are marked so. A level's make-up is Löwdin's, in the free atoms' orbitals.", "dipole_and_polarisability": "ωB97M-V without its VV10 term, in PySCF, with all electrons in x2c-TZVPPall and diffuse functions. The polarisability is the electronic part alone, from the dipole in small static fields."}, "checks_against_measurements": ["On 13 measured peak cross sections of main-group molecules (etchants, CO2 and halides of Si, Ga, Ge and Sn), BEB on Hartree–Fock's levels is off by a mean of 1.54 Å² (20.6%), and it misses the limits that were set beforehand (20% in values, 50% in their differences, and 85% of those with the right sign). Its mean signed error is -9.8%, and its largest is 3.71 Å². Its differences between related molecules are 38% off, and 10 of the 11 that are clearly not zero have the right sign. On those 13, BEB on G₀W₀'s levels is off by 22.7%, and misses the limits too. On 7 more (alcohols, oxides of nitrogen and C2H2), which are too few to judge, the two are off by 12.5% and 20.6%, or 16.1% and 19.5% with a rough value for SiMe4.", "The rates, and the cross sections away from the peak, aren't checked.", "On 240 measured photoelectron bands up to 20 eV, of 50 small closed-shell molecules with no metal (matched in order), G₀W₀ is off by a mean of 0.24 eV (1.6%) and at most 1.0 eV, which passes the limit of 3% that was set beforehand. On 58 measured first bands of closed shells, many with heavy atoms, G₀W₀ is off by a mean of 0.15 eV (1.3%) and at most 0.5 eV, which passes the limit of 3% that was set beforehand. Radicals' aren't checked.", "On 16 measured polarisabilities (of hydrides, halides, three metallocenes and OsO4), ωB97M-V is off by a mean of 0.31 Å³ (3.6%), which passes the limit of 6% that was set beforehand, as do its trends. It had no case like this one, so this counts as unchecked."], "vertical_ionisation_energy_eV": {"ωB97M-V": 8.52, "PBE0-D3(BJ)": 8.34, "r²SCAN-D4": 8.24, "B2GP-PLYP-D3(BJ)": 8.52, "CCSD(T)": 8.61}, "Hartree–Fock_orbitals_[binding_eV,kinetic_eV,electrons]": [[10.0, 42.7, 2, "moved to the ionisation energy"], [10.4, 21.3, 2], [11.9, 24.3, 2], [12.3, 28.1, 2], [12.4, 23.4, 2], [12.9, 25.0, 2], [13.4, 24.2, 2], [13.6, 30.1, 2], [14.0, 27.0, 4], [14.3, 28.4, 2], [14.6, 27.9, 2], [15.6, 28.1, 2], [15.9, 32.4, 2], [16.1, 28.2, 2], [17.5, 21.3, 2], [17.8, 28.4, 2], [19.7, 24.7, 2], [21.9, 32.1, 2], [23.7, 35.0, 2], [26.6, 37.5, 2], [28.2, 36.4, 2], [28.9, 14.7, 2], [29.6, 13.9, 2], [33.1, 44.4, 2], [306.0, 435.9, 8], [423.4, 601.9, 2]], "BEB_cross_section_Å²": {"10 eV": 0.241, "12 eV": 0.81, "15 eV": 2.99, "20 eV": 8.16, "30 eV": 15.6, "50 eV": 21.6, "70 eV": 22.7, "100 eV": 22.0, "200 eV": 17.1, "500 eV": 9.9, "1000 eV": 5.96}, "its_peak": {"eV": 72, "Å²": 22.7}, "BEB_rate_coefficient_for_Maxwellian_electrons_m³_per_s": {"kT = 2 eV": {"value": 5.5e-16, "with_the_methods'_highest_and_lowest_ionisation_energies": [5.3e-16, 6e-16]}, "kT = 3 eV": {"value": 4.4e-15, "with_the_methods'_highest_and_lowest_ionisation_energies": [4.3e-15, 4.6e-15]}, "kT = 5 eV": {"value": 2.9e-14, "with_the_methods'_highest_and_lowest_ionisation_energies": [2.9e-14, 3e-14]}, "kT = 10 eV": {"value": 1.6e-13, "with_the_methods'_highest_and_lowest_ionisation_energies": [1.6e-13, 1.6e-13]}}, "on_G₀W₀'s_levels": {"G₀W₀_levels_[binding_eV,kinetic_eV,electrons,make-up]": [[8.9, 43.5, 2, "65% N 2p"], [10.1, 23.5, 2, "40% Cl 3p, 27% Sb 5p"], [11.1, 24.5, 2, "99% Cl 3p"], [11.5, 25.8, 4, "80% Cl 3p"], [12.0, 25.6, 2, "50% Cl 3p, 21% C 2p"], [12.6, 25.9, 2, "36% Cl 3p, 28% C 2p"], [12.7, 28.6, 2, "32% C 2p, 26% H 1s"], [13.2, 30.4, 4, "53% C 2p, 26% H 1s"], [13.3, 22.6, 2, "64% Cl 3p"], [13.8, 28.3, 2, "50% C 2p, 34% H 1s"], [14.5, 29.2, 2, "52% C 2p, 22% H 1s"], [14.6, 32.5, 2, "56% C 2p"], [14.9, 28.5, 2, "63% C 2p, 23% H 1s"], [16.2, 22.4, 2, "45% C 2p"], [16.4, 28.7, 2, "53% C 2p, 20% N 2p"], [18.1, 28.4, 2, "29% C 2p, 20% H 1s"], [19.5, 29.0, 2, "19% H 1s"], [21.2, 36.0, 2, "36% C 2s, 31% H 1s"], [23.3, 38.2, 2, "41% C 2s, 25% H 1s"], [24.3, 14.8, 2, "91% Cl 3s"], [24.6, 37.4, 2, "57% C 2s, 25% H 1s"], [25.0, 14.1, 2, "77% Cl 3s"], [28.0, 44.5, 2, "42% N 2s, 27% C 2s"], [280.1, 435.5, 8, "99% C 1s", "DFT's"], [392.4, 601.4, 2, "100% N 1s", "DFT's"]], "BEB_cross_section_Å²": {"10 eV": 0.166, "12 eV": 0.969, "15 eV": 3.97, "20 eV": 9.95, "30 eV": 18.2, "50 eV": 24.5, "70 eV": 25.5, "100 eV": 24.4, "200 eV": 18.9, "500 eV": 10.8, "1000 eV": 6.49}, "its_peak": {"eV": 69, "Å²": 25.5}, "BEB_rate_coefficient_for_Maxwellian_electrons_m³_per_s": {"kT = 2 eV": 6.5e-16, "kT = 3 eV": 5.4e-15, "kT = 5 eV": 3.5e-14, "kT = 10 eV": 1.8e-13}, "agreement": "Its first level, at 8.86 eV, is 4% above ωB97M-V's vertical ionisation energy. Its peak is 12% above that on Hartree–Fock's levels, and its rate at kT = 3 eV is 22% above theirs."}, "in_ωB97M-V": {"dipole_moment_D": 3.59, "mean_polarisability_Å³": 18.9}, "atoms_in_ωB97X-D3(BJ)_Å": "Sb 0.000 0.000 0.000; Cl 0.771 -1.742 -1.365; Cl -0.345 1.457 -1.813; C -2.913 -2.670 -0.790; C -2.635 -1.172 -0.898; N -1.836 -0.660 0.211; C -2.493 -0.467 1.498; C -3.473 0.706 1.533; H -1.968 -3.233 -0.781; H -3.470 -2.916 0.129; H -3.515 -3.012 -1.646; H -2.095 -0.966 -1.835; H -3.582 -0.608 -0.966; H -3.008 -1.399 1.792; H -1.712 -0.309 2.264; H -4.292 0.571 0.810; H -2.960 1.649 1.288; H -3.924 0.804 2.534", "run_times": ["ωB97X-D3(BJ) relaxations of a neutral species, with its vibrations, and its single points in four functionals and with spin–orbit coupling, and its ions at that structure, its Hartree–Fock orbitals and its dipole in small fields, in PySCF (18 atoms): 976 s on 8 vCPUs (AMD EPYC).", "ωB97X-D3(BJ) single points of a neutral and its cation, with the neutral's Hartree–Fock orbitals and G0W0 levels, in PySCF (18 atoms): 214 s on 8 vCPUs (AMD EPYC)."]}